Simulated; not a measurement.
{"formula": "CaBiO(CO3)F", "space_group": "Pcca", "property": "infrared spectrum", "method": {"name": "r²SCAN, from the harmonic vibrations at Γ and the Born charges", "program": "dft", "known_error": "In our tests of r²SCAN on 200 measured infrared and Raman lines of 41 crystals, half of the frequencies were within 1.6% and nine in ten within 7%, soft ones worst, but no intensity was compared with a measurement."}, "notes": ["By symmetry, the optical modes are 9Ag + 13B1g + 11B2g + 15B3g, seen in Raman spectra alone; 12B1u + 10B2u + 14B3u, seen in infrared spectra alone; and 9Au, seen in neither.", "Only a few kinds of bond are examined in naming a mode's motion, so it may also stretch others.", "The lines are at their harmonic, transverse frequencies, and a negative one is imaginary. Stability away from Γ wasn't calculated. Intensities are areas, averaged over directions and for a mole of the formula as it's written. A relative one has the largest as 100, and is null where symmetry forbids the line. Brackets give the direction of the field that is absorbed. Only the main shares of the kinetic energy are given.", "The values leave out spin–orbit coupling.", "The remaining notes are on the crystal's structure and ground state.", "With spin–orbit coupling a gap in r²SCAN is usually too narrow, so it needn't be nearer the real one than the gap without."], "values": {"infrared_active_lines": 36, "strongest_line_cm-1": null, "as_calculated_for_the_unstable_structure": {"strongest_line_cm-1": 1409, "its_intensity_km_per_mol": 1348, "total_intensity_km_per_mol": 5979, "highest_polar_longitudinal_frequency_cm-1": 1539, "lines": [{"frequency_cm-1": -50, "symmetry": "B3u (∥ a)", "relative_intensity": 10, "raman_active": false, "kinetic_energy": "O 47%, Bi 42%"}, {"frequency_cm-1": -44, "symmetry": "B3g", "relative_intensity": null, "raman_active": true, "kinetic_energy": "Bi 54%, O 42%"}, {"frequency_cm-1": -33, "symmetry": "B1u (∥ c)", "relative_intensity": 14, "raman_active": false, "kinetic_energy": "O 41%, Bi 33%"}, {"frequency_cm-1": 26, "symmetry": "B1g", "relative_intensity": null, "raman_active": true, "kinetic_energy": "Bi 55%, O 39%"}, {"frequency_cm-1": 34, "symmetry": "B3u (∥ a)", "relative_intensity": 2, "raman_active": false, "kinetic_energy": "Bi 47%, O 20%, Ca 20%"}, {"frequency_cm-1": 64, "symmetry": "B3g", "relative_intensity": null, "raman_active": true, "kinetic_energy": "Bi 89%"}, {"frequency_cm-1": 72, "symmetry": "B1u (∥ c)", "relative_intensity": 1, "raman_active": false, "kinetic_energy": "O 57%, Ca 16%"}, {"frequency_cm-1": 76, "symmetry": "B1g", "relative_intensity": null, "raman_active": true, "kinetic_energy": "O 53%, Bi 38%"}, {"frequency_cm-1": 79, "symmetry": "B3g", "relative_intensity": null, "raman_active": true, "kinetic_energy": "O 60%, Bi 21%"}, {"frequency_cm-1": 98, "symmetry": "B3u (∥ a)", "relative_intensity": 4, "raman_active": false, "kinetic_energy": "O 94%", "motion": "turns CO₃ groups"}, {"frequency_cm-1": 103, "symmetry": "B2g", "relative_intensity": null, "raman_active": true, "kinetic_energy": "Bi 97%"}, {"frequency_cm-1": 104, "symmetry": "Au", "relative_intensity": null, "raman_active": false, "kinetic_energy": "Bi 98%"}, {"frequency_cm-1": 106, "symmetry": "B2u (∥ b)", "relative_intensity": 2, "raman_active": false, "kinetic_energy": "Bi 33%, O 24%, Ca 19%"}, {"frequency_cm-1": 108, "symmetry": "B1g", "relative_intensity": null, "raman_active": true, "kinetic_energy": "O 64%, Bi 16%"}, {"frequency_cm-1": 108, "symmetry": "B1u (∥ c)", "relative_intensity": 7, "raman_active": false, "kinetic_energy": "O 98%", "motion": "turns CO₃ groups"}, {"frequency_cm-1": 113, "symmetry": "B3u (∥ a)", "relative_intensity": 12, "raman_active": false, "kinetic_energy": "O 36%, Bi 33%"}, {"frequency_cm-1": 126, "symmetry": "B3g", "relative_intensity": null, "raman_active": true, "kinetic_energy": "O 74%"}, {"frequency_cm-1": 136, "symmetry": "B1g", "relative_intensity": null, "raman_active": true, "kinetic_energy": "O 84%", "motion": "turns CO₃ groups"}, {"frequency_cm-1": 144, "symmetry": "B3g", "relative_intensity": null, "raman_active": true, "kinetic_energy": "O 67%, Bi 25%"}, {"frequency_cm-1": 149, "symmetry": "B1u (∥ c)", "relative_intensity": 10, "raman_active": false, "kinetic_energy": "O 38%, Bi 23%, F 17%"}, {"frequency_cm-1": 155, "symmetry": "B3u (∥ a)", "relative_intensity": 2, "raman_active": false, "kinetic_energy": "O 56%, F 20%"}, {"frequency_cm-1": 156, "symmetry": "Ag", "relative_intensity": null, "raman_active": true, "kinetic_energy": "Bi 62%, O 25%"}, {"frequency_cm-1": 165, "symmetry": "B2g", "relative_intensity": null, "raman_active": true, "kinetic_energy": "O 61%", "motion": "shifts CO₃ groups"}, {"frequency_cm-1": 173, "symmetry": "B1g", "relative_intensity": null, "raman_active": true, "kinetic_energy": "Bi 80%, O 16%"}, {"frequency_cm-1": 176, "symmetry": "B1u (∥ c)", "relative_intensity": 0, "raman_active": false, "kinetic_energy": "Bi 68%, O 25%"}, {"frequency_cm-1": 178, "symmetry": "B2u (∥ b)", "relative_intensity": 0, "raman_active": false, "kinetic_energy": "O 76%, F 24%", "motion": "turns CO₃ groups"}, {"frequency_cm-1": 180, "symmetry": "Ag", "relative_intensity": null, "raman_active": true, "kinetic_energy": "O 95%", "motion": "turns CO₃ groups"}, {"frequency_cm-1": 183, "symmetry": "Au", "relative_intensity": null, "raman_active": false, "kinetic_energy": "O 66%, Ca 17%", "motion": "shifts CO₃ groups"}, {"frequency_cm-1": 189, "symmetry": "B2u (∥ b)", "relative_intensity": 0, "raman_active": false, "kinetic_energy": "F 74%, O 25%"}, {"frequency_cm-1": 195, "symmetry": "Ag", "relative_intensity": null, "raman_active": true, "kinetic_energy": "F 83%"}, {"frequency_cm-1": 196, "symmetry": "B2g", "relative_intensity": null, "raman_active": true, "kinetic_energy": "Ca 85%"}, {"frequency_cm-1": 198, "symmetry": "Au", "relative_intensity": null, "raman_active": false, "kinetic_energy": "Ca 78%, O 16%"}, {"frequency_cm-1": 199, "symmetry": "B3g", "relative_intensity": null, "raman_active": true, "kinetic_energy": "Ca 72%, O 20%"}, {"frequency_cm-1": 200, "symmetry": "Ag", "relative_intensity": null, "raman_active": true, "kinetic_energy": "O 36%, Bi 34%"}, {"frequency_cm-1": 204, "symmetry": "B3u (∥ a)", "relative_intensity": 0, "raman_active": false, "kinetic_energy": "Ca 75%, F 21%"}, {"frequency_cm-1": 205, "symmetry": "B1g", "relative_intensity": null, "raman_active": true, "kinetic_energy": "Ca 68%, O 23%"}, {"frequency_cm-1": 208, "symmetry": "B3g", "relative_intensity": null, "raman_active": true, "kinetic_energy": "Ca 72%, F 20%"}, {"frequency_cm-1": 218, "symmetry": "B2u (∥ b)", "relative_intensity": 28, "raman_active": false, "kinetic_energy": "Ca 47%, O 42%"}, {"frequency_cm-1": 239, "symmetry": "B3u (∥ a)", "relative_intensity": 18, "raman_active": false, "kinetic_energy": "F 49%, Ca 44%"}, {"frequency_cm-1": 244, "symmetry": "B1u (∥ c)", "relative_intensity": 6, "raman_active": false, "kinetic_energy": "O 51%, Ca 21%, F 19%"}, {"frequency_cm-1": 253, "symmetry": "B3g", "relative_intensity": null, "raman_active": true, "kinetic_energy": "O 64%, F 18%"}, {"frequency_cm-1": 254, "symmetry": "B3u (∥ a)", "relative_intensity": 0, "raman_active": false, "kinetic_energy": "O 81%", "motion": "shifts CO₃ groups"}, {"frequency_cm-1": 255, "symmetry": "B1g", "relative_intensity": null, "raman_active": true, "kinetic_energy": "O 76%", "motion": "shifts CO₃ groups"}, {"frequency_cm-1": 259, "symmetry": "B2g", "relative_intensity": null, "raman_active": true, "kinetic_energy": "F 86%"}, {"frequency_cm-1": 260, "symmetry": "B2u (∥ b)", "relative_intensity": 0, "raman_active": false, "kinetic_energy": "O 100%", "motion": "stretches Bi–O"}, {"frequency_cm-1": 261, "symmetry": "Ag", "relative_intensity": null, "raman_active": true, "kinetic_energy": "O 100%", "motion": "stretches Bi–O"}, {"frequency_cm-1": 266, "symmetry": "B1u (∥ c)", "relative_intensity": 6, "raman_active": false, "kinetic_energy": "Ca 41%, O 33%, F 20%"}, {"frequency_cm-1": 278, "symmetry": "B3g", "relative_intensity": null, "raman_active": true, "kinetic_energy": "F 62%, Ca 19%, O 17%"}, {"frequency_cm-1": 285, "symmetry": "B1g", "relative_intensity": null, "raman_active": true, "kinetic_energy": "Ca 91%"}, {"frequency_cm-1": 297, "symmetry": "B1u (∥ c)", "relative_intensity": 7, "raman_active": false, "kinetic_energy": "Ca 82%, F 17%"}, {"frequency_cm-1": 315, "symmetry": "B3u (∥ a)", "relative_intensity": 7, "raman_active": false, "kinetic_energy": "O 63%, F 25%", "motion": "stretches Bi–O"}, {"frequency_cm-1": 320, "symmetry": "B1u (∥ c)", "relative_intensity": 29, "raman_active": false, "kinetic_energy": "O 96%", "motion": "stretches Bi–O"}, {"frequency_cm-1": 321, "symmetry": "B3u (∥ a)", "relative_intensity": 23, "raman_active": false, "kinetic_energy": "F 46%, O 37%, Ca 16%"}, {"frequency_cm-1": 322, "symmetry": "Au", "relative_intensity": null, "raman_active": false, "kinetic_energy": "O 92%", "motion": "turns CO₃ groups"}, {"frequency_cm-1": 323, "symmetry": "B2g", "relative_intensity": null, "raman_active": true, "kinetic_energy": "O 92%", "motion": "turns CO₃ groups"}, {"frequency_cm-1": 347, "symmetry": "Ag", "relative_intensity": null, "raman_active": true, "kinetic_energy": "Ca 78%, O 16%"}, {"frequency_cm-1": 357, "symmetry": "B3g", "relative_intensity": null, "raman_active": true, "kinetic_energy": "O 100%", "motion": "stretches Bi–O"}, {"frequency_cm-1": 360, "symmetry": "B3u (∥ a)", "relative_intensity": 2, "raman_active": false, "kinetic_energy": "O 99%", "motion": "stretches Bi–O"}, {"frequency_cm-1": 362, "symmetry": "B1g", "relative_intensity": null, "raman_active": true, "kinetic_energy": "F 92%"}, {"frequency_cm-1": 372, "symmetry": "B3g", "relative_intensity": null, "raman_active": true, "kinetic_energy": "F 92%"}, {"frequency_cm-1": 381, "symmetry": "B2u (∥ b)", "relative_intensity": 30, "raman_active": false, "kinetic_energy": "F 72%, Ca 17%"}, {"frequency_cm-1": 396, "symmetry": "Au", "relative_intensity": null, "raman_active": false, "kinetic_energy": "F 90%"}, {"frequency_cm-1": 403, "symmetry": "B2g", "relative_intensity": null, "raman_active": true, "kinetic_energy": "F 91%"}, {"frequency_cm-1": 426, "symmetry": "B2g", "relative_intensity": null, "raman_active": true, "kinetic_energy": "O 100%", "motion": "stretches Bi–O"}, {"frequency_cm-1": 499, "symmetry": "B1g", "relative_intensity": null, "raman_active": true, "kinetic_energy": "O 100%", "motion": "stretches Bi–O"}, {"frequency_cm-1": 501, "symmetry": "B3g", "relative_intensity": null, "raman_active": true, "kinetic_energy": "O 100%", "motion": "stretches Bi–O"}, {"frequency_cm-1": 551, "symmetry": "Au", "relative_intensity": null, "raman_active": false, "kinetic_energy": "O 99%", "motion": "stretches Bi–O"}, {"frequency_cm-1": 552, "symmetry": "B2g", "relative_intensity": null, "raman_active": true, "kinetic_energy": "O 99%", "motion": "stretches Bi–O"}, {"frequency_cm-1": 559, "symmetry": "B2u (∥ b)", "relative_intensity": 4, "raman_active": false, "kinetic_energy": "O 87%", "motion": "stretches Bi–O"}, {"frequency_cm-1": 681, "symmetry": "B2g", "relative_intensity": null, "raman_active": true, "kinetic_energy": "O 91%", "motion": "bends CO₃ groups"}, {"frequency_cm-1": 681, "symmetry": "Au", "relative_intensity": null, "raman_active": false, "kinetic_energy": "O 91%", "motion": "bends CO₃ groups"}, {"frequency_cm-1": 684, "symmetry": "B2u (∥ b)", "relative_intensity": 0, "raman_active": false, "kinetic_energy": "O 92%", "motion": "bends CO₃ groups"}, {"frequency_cm-1": 685, "symmetry": "Ag", "relative_intensity": null, "raman_active": true, "kinetic_energy": "O 93%", "motion": "bends CO₃ groups"}, {"frequency_cm-1": 695, "symmetry": "B3u (∥ a)", "relative_intensity": 0, "raman_active": false, "kinetic_energy": "O 91%", "motion": "bends CO₃ groups"}, {"frequency_cm-1": 695, "symmetry": "B1g", "relative_intensity": null, "raman_active": true, "kinetic_energy": "O 91%", "motion": "bends CO₃ groups"}, {"frequency_cm-1": 695, "symmetry": "B1u (∥ c)", "relative_intensity": 0, "raman_active": false, "kinetic_energy": "O 91%", "motion": "bends CO₃ groups"}, {"frequency_cm-1": 695, "symmetry": "B3g", "relative_intensity": null, "raman_active": true, "kinetic_energy": "O 91%", "motion": "bends CO₃ groups"}, {"frequency_cm-1": 852, "symmetry": "B3g", "relative_intensity": null, "raman_active": true, "kinetic_energy": "C 79%, O 21%", "motion": "bends CO₃ groups"}, {"frequency_cm-1": 853, "symmetry": "B3u (∥ a)", "relative_intensity": 7, "raman_active": false, "kinetic_energy": "C 79%, O 21%", "motion": "bends CO₃ groups"}, {"frequency_cm-1": 853, "symmetry": "B1u (∥ c)", "relative_intensity": 7, "raman_active": false, "kinetic_energy": "C 79%, O 21%", "motion": "bends CO₃ groups"}, {"frequency_cm-1": 853, "symmetry": "B1g", "relative_intensity": null, "raman_active": true, "kinetic_energy": "C 79%, O 21%", "motion": "bends CO₃ groups"}, {"frequency_cm-1": 1078, "symmetry": "B2g", "relative_intensity": null, "raman_active": true, "kinetic_energy": "O 96%", "motion": "stretches C–O symmetrically"}, {"frequency_cm-1": 1078, "symmetry": "Au", "relative_intensity": null, "raman_active": false, "kinetic_energy": "O 96%", "motion": "stretches C–O symmetrically"}, {"frequency_cm-1": 1081, "symmetry": "B2u (∥ b)", "relative_intensity": 1, "raman_active": false, "kinetic_energy": "O 98%", "motion": "stretches C–O symmetrically"}, {"frequency_cm-1": 1081, "symmetry": "Ag", "relative_intensity": null, "raman_active": true, "kinetic_energy": "O 98%", "motion": "stretches C–O symmetrically"}, {"frequency_cm-1": 1348, "symmetry": "B2g", "relative_intensity": null, "raman_active": true, "kinetic_energy": "C 69%, O 31%", "motion": "stretches C–O antisymmetrically"}, {"frequency_cm-1": 1348, "symmetry": "Au", "relative_intensity": null, "raman_active": false, "kinetic_energy": "C 69%, O 31%", "motion": "stretches C–O antisymmetrically"}, {"frequency_cm-1": 1409, "symmetry": "B2u (∥ b)", "relative_intensity": 100, "raman_active": false, "kinetic_energy": "C 70%, O 29%", "motion": "stretches C–O antisymmetrically"}, {"frequency_cm-1": 1486, "symmetry": "Ag", "relative_intensity": null, "raman_active": true, "kinetic_energy": "C 70%, O 30%", "motion": "stretches C–O antisymmetrically"}, {"frequency_cm-1": 1506, "symmetry": "B3u (∥ a)", "relative_intensity": 50, "raman_active": false, "kinetic_energy": "C 73%, O 27%", "motion": "stretches C–O antisymmetrically"}, {"frequency_cm-1": 1507, "symmetry": "B3g", "relative_intensity": null, "raman_active": true, "kinetic_energy": "C 73%, O 27%", "motion": "stretches C–O antisymmetrically"}, {"frequency_cm-1": 1508, "symmetry": "B1g", "relative_intensity": null, "raman_active": true, "kinetic_energy": "C 73%, O 27%", "motion": "stretches C–O antisymmetrically"}, {"frequency_cm-1": 1508, "symmetry": "B1u (∥ c)", "relative_intensity": 49, "raman_active": false, "kinetic_energy": "C 73%, O 27%", "motion": "stretches C–O antisymmetrically"}]}}, "structure": {"cell": {"a": 5.354, "b": 13.591, "c": 5.359}, "sites": [["Ca", "4c", 0, 0.4006, 0.25], ["Bi", "4c", 0, 0.0945, 0.25], ["C", "4c", 0, 0.7439, 0.25], ["O", "4c", 0, 0.8406, 0.25], ["O", "4d", 0.25, 0, 0.0027], ["O", "8f", 0.1482, 0.3007, 0.8973], ["F", "4e", 0.25, 0.5, 0.0125]], "relaxed_in": "r²SCAN", "starting_structure": "a measured one from the Crystallography Open Database"}, "ground_state": {"method": "r²SCAN", "program": "dft", "energy_above_hull_meV_per_atom": 0, "magnetic_order": "none"}, "notes_on_the_results": {"notes": ["No line or strength counts as a value, since the structure is unstable.", "The Born charges, as means over directions and each element's atoms, are 2.73 for Ca, 4.23 for Bi, 2.28 for C, −1.96 for O and −1.39 for F. A line's dipole needn't follow from the mean Born charges, since their principal values run from 2.58 to 5.07 for Bi, from 0.54 to 3.27 for C, from −2.99 to −1.07 for O and from −1.80 to −1.18 for F.", "An imaginary frequency means that in r²SCAN the crystal would distort along that vibration. Moving the atoms along the vibration at 50i cm⁻¹ would lower the space group to Pca2_1.", "The remaining notes are on the crystal's structure and ground state.", "Without spin–orbit coupling, a wide gap in r²SCAN of an oxide of Bi is typically within about 10% of the measured edge of absorption."]}, "run_times": {"this_property": ["r²SCAN DFPT Γ-point phonons, permittivity and Born charges with their ground state (32 atoms, 36 k-points, further k-points of its own for the field's response): 2.8 min on 16 vCPUs (AMD EPYC)."]}}